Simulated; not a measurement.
{"formula": "BN", "space_group": "F-43m", "property": "relaxed structure and ground state", "method": {"name": "optB86b-vdW", "program": "VASP 6.6.1", "in_general": "The crystal is relaxed with density functional theory in VASP, a plane-wave PAW code, using optB86b-vdW, a nonlocal van der Waals functional, with spin. DFT starts from a learned potential's guess (PET-MAD or PET-OMat) where that lies near the starting structure, and from the starting structure too where the guess goes far. A few collinear magnetic orders are tried wherever a moment survives, and the relaxation keeps the starting symmetry unless such an order lowers it. All this is at 0 K, for perfectly ordered crystals, without zero-point energy, spin–orbit coupling or a Hubbard U. VASP gives the energies, forces and stresses, and our own optimiser moves the atoms and the cell, with the stress corrected for the finite cutoff."}, "values": {"volume_Å3_per_atom": 5.94, "density_g_per_cm3": 3.47, "formation_energy_eV_per_atom": -1.357, "band_gap_eV": 4.52, "least_direct_gap_eV": 8.82, "magnetic_order": "none"}, "structure": {"cell": {"a": 3.622}, "sites": [["B", "4a", 0, 0, 0], ["N", "4c", 0.25, 0.25, 0.25]], "relaxed_in": "optB86b-vdW", "starting_structure": "a measured one from the Crystallography Open Database", "before_relaxation": {"space_group": "F-43m", "cell": {"a": 3.615}, "sites": [["B", "4a", 0, 0, 0], ["N", "4c", 0.25, 0.25, 0.25]]}}, "measured": ["Measured at an unlisted temperature: a = 3.615 Å (Wyckoff, Crystal Structures, volume 1, 1963; COD 9008834). That crystal was made under high pressure. The relaxed volume is 0.6% larger."], "notes_on_the_results": {"notes": ["Relaxed BN: space group F-43m, 2 atoms in the primitive cell, 5.94 Å³ per atom, 3.47 g/cm³", "Neighbours: B has 4 N at 1.57 Å. N has 4 B at 1.57 Å.", "Formation energy: −1.357 eV per atom, from α-rhombohedral B (space group R-3m) and N₂ molecules.", "Magnetism: no moments survive from a start with parallel spins.", "Band gap (optB86b-vdW): 4.52 eV, indirect, from Γ to X. The least direct gap is 8.82 eV, at Γ."]}, "run_times": {"this_calculation": ["VASP, optB86b-vdW single point, 2 runs (2 atoms): 7 s (12×12×12 k-mesh) and 8 s (7×7×7 k-mesh, spin-polarised, light settings) on 16 vCPUs.", "The learned potential PET-OMat, finite-difference Hessian to precondition DFT's relaxation (2 atoms): 7 s on 4 vCPUs (AMD EPYC).", "VASP, optB86b-vdW relaxation (2 atoms, 7×7×7 k-mesh, 3 steps): 11 s on 16 vCPUs (AMD EPYC).", "VASP, optB86b-vdW single point with band energies (2 atoms, 9×9×9 k-mesh, bands at 150 k-points): 16 s on 16 vCPUs (AMD EPYC).", "Together these used 12 vCPU-minutes."]}}